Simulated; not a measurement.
{"formula": "ZnInAlO4", "space_group": "Cmcm", "property": "core-level shift in X-ray photoemission", "of": {"line": "In 3d", "reference": "indium, in space group 139"}, "method": {"name": "r²SCAN without spin–orbit coupling, with a core electron taken out of one atom in a supercell of 56 atoms, and the valence electrons relaxed (ΔSCF). Our own script subtracts the reference crystal's result", "program": "VASP 6.6.1, with our DFT code and pydefect 0.10.1 for a charged supercell's images", "known_error": "In our tests on 16 lines of oxides with a gap, 11 shifts were 0.4 to 1.5 eV above the measured ones, by 1.1 on average, and the others, which were Ti's and those of the narrow-gap Bi₂O₂Se, were up to 0.8 below them."}, "notes": ["The hole leaves the supercell charged. The screening part includes a correction of +0.64 eV for its periodic images, with the electrons' permittivity of 3.6 to 3.7 that our DFT code gives in r²SCAN.", "Counted from the valence band's top, as the known error's measurements of such crystals are too, a shift tells as much of that top as of the atom's charge. Counted from the Fermi level, as most spectra are, the line would lie higher by up to that top's real distance from the conduction band. The top is r²SCAN's, whose error differs between kinds of state, so a small shift between two crystals with unlike tops may be the functional's.", "A positive shift is a higher binding energy than the reference's. The initial-state part is from the level's depth in the ground state, and the screening part is positive where the hole is screened less well than in the reference. Satellites, vibrations and surfaces are left out.", "The level's depth is from the crystal's own cell, and the screening part from two runs of the supercell with the same settings, with the hole and without. There the hole's atom is a species of its own, and the others may have softer PAW files.", "The reference was calculated at its measured structure.", "The remaining notes are on the crystal's structure and ground state.", "The gap of an oxide of Zn, Cd, In or tetravalent Sn in r²SCAN is often half the real one."], "structure": {"cell": {"a": 5.771, "b": 8.797, "c": 6.348}, "sites": [["Zn", "4c", 0, 0.3353, 0.25], ["In", "4a", 0, 0, 0], ["Al", "4c", 0, 0.6494, 0.25], ["O", "8f", 0, 0.2409, 0.5213], ["O", "8g", 0.2355, 0.5143, 0.25]], "relaxed_in": "r²SCAN", "starting_structure": "a calculated one from the Alexandria database"}, "values": {"binding_energy_from_the_valence_band_top_eV": 443.1, "binding_energy_shift_eV": -0.8, "initial_state_part_eV": -2.69, "screening_part_eV": 1.89, "counted_from": "the valence band's top", "reference_counted_from": "the Fermi level"}, "ground_state": {"method": "r²SCAN", "program": "our DFT code", "energy_above_hull_meV_per_atom": 92, "magnetic_order": "none"}, "run_times": {"this_property": ["Our DFT code, r²SCAN DFPT permittivity and Born charges with their ground state (14 atoms, 128 k-points, further k-points of its own for the field's response): 21 s on 16 vCPUs (AMD EPYC).", "pydefect, image-charge correction: 1 s on 4 vCPUs (Intel Xeon).", "Its runs, timed or not, include those on its reference."]}}